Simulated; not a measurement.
{"formula": "CoRuGa2", "space_group": "P4/mmm", "property": "electric field gradients and quadrupole couplings", "method": {"name": "r²SCAN", "program": "dft", "known_error": "In our tests on 74 crystals, none a known magnet or with a U, 83 quadrupole couplings lay typically 10% from the measured ones, but small ones can be far off, and in four salts with nearly degenerate d orbitals Fe's Mössbauer splittings were mostly 1.6 to 3 times too large."}, "notes": ["The gradients are for atoms at rest. Vzz is the tensor's principal value of largest size. A coupling is the size of eQVzz/h, for the isotope's tabulated quadrupole moment Q (Stone, IAEA, INDC(NDS)-0833, 2021).", "The gradients are those of the magnetic state, whose order, uneven filling of the orbitals or slight distortion can give a site a gradient or an asymmetry that the structure's symmetry forbids. Where it makes a site's atoms differ, the largest is given. An NQR line leaves out the hyperfine field of that order, which would split it.", "The remaining notes are on the crystal's structure and ground state.", "r²SCAN puts the magnetic metals Cr, Fe and Co too low in energy beside many of their compounds, so one that has been made can seem unstable, most of all where that element is among its competing phases.", "r²SCAN can give a metal moments that are too large, or that the real one lacks, and can choose the wrong order."], "caution": "Some of these results are doubtful; see the notes after them.", "values": {"sites": {"Co": {"Vzz_1e21_V_per_m2": -2.13, "asymmetry": 0.64, "isotope": "59Co", "quadrupole_coupling_size_MHz": 21.6, "highest_NQR_line_MHz": 4.44}, "Ru": {"Vzz_1e21_V_per_m2": -1.79, "asymmetry": 0.63, "isotope": "101Ru", "quadrupole_coupling_size_MHz": 19.9, "highest_NQR_line_MHz": 5.59}, "Ga": {"Vzz_1e21_V_per_m2": 0.29, "asymmetry": 0.91, "Vzz_axis": "at right angles to c", "isotope": "69Ga", "quadrupole_coupling_size_MHz": 1.18, "highest_NQR_line_MHz": 0.668}}}, "structure": {"cell": {"a": 2.959, "c": 5.787}, "sites": [["Co", "1a", 0, 0, 0], ["Ru", "1b", 0, 0, 0.5], ["Ga", "2h", 0.5, 0.5, 0.2416]], "relaxed_in": "r²SCAN", "starting_structure": "a calculated one from the Open Quantum Materials Database"}, "ground_state": {"method": "r²SCAN", "program": "dft", "energy_above_hull_meV_per_atom": 74, "magnetic_order": "antiferromagnetic"}, "notes_on_the_results": {"notes": ["By Löwdin's projections, Ga's p orbital along the axis of Vzz holds 0.76 electrons, and the two across it 0.77 each on average. These counts move charge from anions to cations, so they compare only between sites with like neighbours, and to about 0.03 electron. In our tests an imbalance of under 0.2 electron followed the gradient poorly.", "At Co and Ru, a coarser mesh of k-points may change the gradient by up to a quarter, or by 0.04 × 10²¹ V/m² where it is small.", "Where the asymmetry is near 1, Vzz's sign and axis say little.", "The remaining notes are on the crystal's structure and ground state.", "Another structure of this formula, one from the Materials Project in space group Fm-3m, lies 12 meV per atom below the crystal.", "In its magnetic order, a distortion strains the crystal by up to 0.9%, which is averaged out in the structure that is given."]}, "run_times": {"this_property": ["r²SCAN single point with electric field gradients, 2 runs (8 atoms, spin-polarised): 69 s (1,792 k-points) and 1.9 min (3,800 k-points) on 16 vCPUs (AMD EPYC).", "r²SCAN single point (8 atoms, 864 k-points, spin-polarised): 41 s on 16 vCPUs (AMD EPYC).", "Together these used 59 vCPU-minutes."]}}